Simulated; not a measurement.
{"material": "RhIn on ZnO(0001)", "family": "contacts to zinc oxide and gallium oxide", "design": {"semiconductor": "ZnO", "face": "(0001)", "contact": "RhIn"}, "name": "RhIn on ZnO(0001)", "semiconductor": "ZnO", "semiconductor_face": "(0001)", "contact": "RhIn", "contact_structure": "relaxed from COD 1539275", "contact_space_group": "Pm-3m", "spin": "none, so any magnetic order is left out", "terminating_element": null, "segregated_element": null, "method": "Periodic cells of alternating semiconductor and contact, each with two interfaces and its own orientation of the contact, which takes the strain. The learned potential PET-MAD chose each cell's endings and arrangement. Our DFT code then relaxed all but the semiconductor's middle in r²SCAN (PAW, 480 eV). A barrier joins r²SCAN's Fermi level to the bulk's HSE06 band edges through the electrostatic potential in that middle, with spin–orbit coupling in the valence edge. It is the named face's, and the interface energy is the mean of that face's and the opposite one's. The interface energy is against the bulk semiconductor and the strained contact, whose strain energy is the learned potential's, at the chemical potentials given, which are in the middle of any range that is left free, and against the pure element for any added atoms. That with no reservoir has each cell at the potentials that favour it least, of those that the two crystals allow. A relaxation has settled once its forces are under 0.12 eV/Å and the next step promises under 0.03 eV, or once they are under 0.35 eV/Å and two steps have gained under 0.03 eV.", "check_against_measurements": {"summary": "This method failed its comparison with measurements on such contacts. Against published electron barriers of 28 contacts on ZnO and β-Ga₂O₃, it was 0.57 eV off (root mean square), and 0.28 eV too low on average. The difference between two contacts was 0.75 eV off, which is worse than the 0.25 eV of predicting none, as it makes barriers vary with the metal far more than measured ones do. Compounds and interface energies are unchecked. That comparison came before the search was made to favour stoichiometric faces, and a rerun of most of its cases was still worse than predicting none. The calculated gaps of ZnO and β-Ga₂O₃ are only 2.50 and 4.19 eV, against a measured 3.35 (as quoted in Allen's thesis, University of Canterbury, 2008) and 4.88 (as quoted by Mock et al., Physical Review B 96, 245205, 2017), so hole barriers are probably too low. So these values are this method's, and aren't known to be a real contact's.", "properties": {}}, "notes": ["with one cell, the barrier is that of the arrangement found, and another search could give a different one", "on this polar face the barrier is rough, as the potential's slope in the semiconductor's middle is followed in a straight line to the face", "every interface is clean and at 0 K; the search lets the outer 3 to 4 Å of each crystal mix, which for a reactive metal can take up most or all of the contact, as that may be only 11 Å thick", "the search is short and can miss the lowest arrangement, and the barriers have no image lowering or band bending", "the k-mesh is shifted to leave out the zone's centre, so states at a band's very edge aren't sampled; a negative barrier means that the Fermi level lies in the band, and its size is rough", "VASP supplied the band edges' small steps from the k-mesh to the true extrema, and the spin–orbit shift", "in choosing the cells, any more or less O than a stoichiometric face has was priced at whichever end of the semiconductor's range of chemical potentials favours it least", "the search could add or remove outer atoms, so the element that meets the contact needn't be the one that usually ends this face"], "caution": "Some of these results are doubtful; see the notes after them.", "electron_barrier_eV": -0.12, "hole_barrier_eV": 2.62, "hse06_band_gap_eV": 2.5, "interface_energy_J_per_m2": 1.35, "interface_energy_with_no_reservoir_J_per_m2": 1.74, "values_are": "means over the cells", "cells_without_a_result": 0, "barrier_standard_error_eV": 0.27, "barrier_standard_error_is": "from the 0.27 eV by which such a contact's cells usually scatter", "chemical_potentials_against_the_elements_eV": {"Zn": -1.64, "O": -1.64, "Rh": -0.52, "In": -0.52}, "cells": [{"contact_face": "(111)", "contact_strains_percent": [-5.5, -5.5], "area_angstrom2": 63.6, "formula": "In30O63Rh24Zn63", "electron_barrier_eV": -0.12, "hole_barrier_eV": 2.62, "interface_energy_J_per_m2": 1.35, "rough_electron_barrier_at_the_opposite_face_eV": 0.51, "k_mesh": [4, 4, 1], "largest_force_eV_per_angstrom": 0.074, "relaxation_settled": true, "thickest_mixed_layer_angstrom": 0.0, "contact_atoms": 54, "contact_atoms_over_3.6_angstrom_from_the_semiconductors": 43, "structure_from_the_learned_potential": {"lattice_angstrom": [[-1.619, 8.415, 0.0], [-6.478, -5.61, 0.0], [-0.693, -1.6, 38.696]], "species": ["Rh", "Rh", "Rh", "Rh", "In", "In", "In", "In", "Rh", "Rh", "Rh", "Rh", "In", "In", "In", "In", "In", "O", "O", "O", "O", "O", "O", "O", "Zn", "Zn", "Zn", "Zn", "Zn", "Zn", "Zn", "O", "O", "O", "O", "O", "O", "O", "Zn", "Zn", "Zn", "Zn", "Zn", "Zn", "Zn", "O", "O", "O", "O", "O", "O", "O", "Zn", "Zn", "Zn", "Zn", "Zn", "Zn", "Zn", "O", "O", "O", "O", "O", "O", "O", "Zn", "Zn", "Zn", "Zn", "Zn", "Zn", "Zn", "O", "O", "O", "O", "O", "O", "O", "Zn", "Zn", "Zn", "Zn", "Zn", "Zn", "Zn", "O", "O", "O", "O", "O", "O", "O", "Zn", "Zn", "Zn", "Zn", "Zn", "Zn", "Zn", "O", "O", "O", "O", "O", "O", "O", "Zn", "Zn", "Zn", "Zn", "Zn", "Zn", "Zn", "Zn", "Zn", "Zn", "O", "O", "O", "O", "O", "Zn", "Zn", "O", "Zn", "O", "Zn", "Zn", "Zn", "O", "Zn", "O", "O", "Zn", "O", "Zn", "O", "O", "Zn", "O", "Zn", "In", "In", "In", "In", "In", "Rh", "Rh", "Rh", "Rh", "In", "In", "In", "In", "Rh", "Rh", "Rh", "Rh", "In", "In", "In", "In", "Rh", "Rh", "Rh", "Rh", "In", "In", "In", "In", "Rh", "Rh", "Rh", "Rh", "In", "In", "In", "In"], "cartesian_positions_angstrom": [[-5.628, 3.292, -16.265], [-2.459, 6.043, -16.283], [-1.669, 1.919, -16.287], [-4.866, -0.921, -16.319], [-8.116, 2.821, -15.447], [-3.316, -2.712, -15.102], [-7.19, -1.369, -15.1], [-4.094, 1.307, -15.092], [-3.247, 3.749, -14.513], [-2.325, -0.419, -14.145], [-6.589, 1.035, -14.166], [-5.698, -3.376, -14.154], [-4.849, -0.969, -12.544], [-5.282, 3.214, -12.974], [-1.767, 2.252, -12.974], [-2.693, 5.775, -12.969], [-8.105, 2.815, -12.631], [-4.914, 2.874, -10.828], [-1.651, 2.726, -10.826], [-3.154, 5.627, -10.821], [-3.387, -0.054, -10.77], [-6.356, -0.102, -10.782], [-4.83, -2.646, -10.77], [-8.096, 2.808, -10.525], [-3.323, 1.828, -10.199], [-1.542, 4.625, -10.198], [-4.854, 4.767, -10.194], [-1.741, -0.914, -10.134], [-6.432, 1.754, -10.142], [-4.86, -0.928, -9.781], [-6.403, -3.64, -10.136], [-3.246, 1.871, -8.212], [-4.854, 4.682, -8.209], [-1.614, 4.67, -8.212], [-1.646, -0.935, -8.159], [-6.461, 1.846, -8.166], [-6.464, -3.713, -8.162], [-4.858, -0.933, -7.895], [-4.838, -2.861, -7.448], [-6.538, 0.013, -7.447], [-3.199, 0.047, -7.448], [-8.095, 2.805, -7.579], [-3.233, 5.602, -7.544], [-1.629, 2.805, -7.545], [-4.854, 2.812, -7.545], [-4.857, -2.822, -5.494], [-6.494, 0.01, -5.494], [-3.224, 0.012, -5.494], [-4.856, 2.811, -5.569], [0.0, 0.002, -5.585], [-1.625, 2.807, -5.569], [-3.236, 5.607, -5.568], [-6.496, -3.752, -4.905], [-1.632, 4.665, -4.897], [-4.858, -0.934, -4.906], [-6.481, 1.892, -4.905], [-1.6, -0.943, -4.905], [-3.242, 1.886, -4.897], [-4.844, 4.67, -4.897], [-6.478, -3.74, -2.929], [-1.619, 4.675, -2.929], [-4.858, -0.935, -2.929], [-6.478, 1.87, -2.929], [-1.619, -0.935, -2.929], [-3.239, 1.87, -2.929], [-4.858, 4.675, -2.929], [-4.858, -2.805, -2.296], [-6.478, 0.0, -2.296], [-3.239, 0.0, -2.296], [-4.858, 2.805, -2.296], [0.0, 0.0, -2.296], [-1.619, 2.805, -2.296], [-3.239, 5.61, -2.296], [-4.858, -2.805, -0.316], [-6.478, 0.0, -0.316], [-3.239, 0.0, -0.316], [-4.858, 2.805, -0.316], [0.0, 0.0, -0.316], [-1.619, 2.805, -0.316], [-3.239, 5.61, -0.316], [-6.478, -3.74, 0.316], [-1.619, 4.675, 0.316], [-4.858, -0.935, 0.316], [-6.478, 1.87, 0.316], [-1.619, -0.935, 0.316], [-3.239, 1.87, 0.316], [-4.858, 4.675, 0.316], [-6.478, -3.74, 2.296], [-1.619, 4.675, 2.296], [-4.858, -0.935, 2.296], [-6.478, 1.87, 2.296], [-1.619, -0.935, 2.296], [-3.239, 1.87, 2.296], [-4.858, 4.675, 2.296], [-4.858, -2.805, 2.929], [-6.478, 0.0, 2.929], [-3.239, 0.0, 2.929], [-4.858, 2.805, 2.929], [0.0, 0.0, 2.929], [-1.619, 2.805, 2.929], [-3.239, 5.61, 2.929], [-4.844, -2.797, 4.923], [-6.461, 0.007, 4.919], [-3.238, -0.012, 4.922], [-4.871, 2.814, 4.915], [-0.002, -0.018, 4.93], [-1.622, 2.807, 4.916], [-3.252, 5.616, 4.918], [-6.467, -3.744, 5.476], [-1.619, 4.693, 5.479], [-4.857, -0.934, 5.547], [-6.469, 1.866, 5.547], [-1.627, -0.941, 5.548], [-3.256, 1.864, 5.483], [-4.855, 4.67, 5.545], [-3.248, 0.031, 8.136], [-6.51, -0.014, 8.146], [-8.086, 2.822, 8.057], [-3.267, 1.855, 7.468], [-4.844, 4.655, 7.554], [-6.454, -3.732, 7.471], [-1.633, -0.945, 7.569], [-1.624, 4.712, 7.464], [-3.225, 5.58, 8.154], [-1.635, 2.816, 7.948], [-6.455, 1.862, 7.558], [-4.847, -2.812, 8.098], [-4.865, -0.927, 7.561], [-4.828, 2.787, 8.18], [-1.614, -0.946, 10.54], [-6.48, 1.86, 10.72], [-3.236, 5.578, 10.188], [-6.6, -3.569, 10.658], [-1.688, 2.849, 9.879], [-4.842, -2.786, 10.124], [-4.878, -0.895, 10.658], [-4.817, 2.78, 10.199], [-1.637, 4.534, 10.947], [-0.002, 0.05, 10.068], [-6.55, -0.033, 10.174], [-4.887, 4.648, 10.769], [-3.248, 0.046, 10.18], [-3.126, 1.948, 10.954], [0.23, 0.497, 12.791], [-2.564, 0.176, 13.423], [-6.101, 1.376, 13.429], [-5.345, -2.341, 13.364], [-3.255, 4.621, 13.35], [-1.465, 2.638, 12.924], [-5.647, 3.976, 14.525], [-2.284, 6.918, 14.576], [-4.729, -0.243, 14.825], [-3.734, 2.221, 15.329], [-0.825, 4.717, 15.257], [-3.08, -2.129, 15.559], [-0.002, 0.884, 15.641], [-6.353, 1.658, 16.367], [-3.111, 4.467, 16.588], [-5.56, -2.479, 16.607], [-2.366, 0.279, 16.614], [-2.275, 6.819, 17.451], [-5.57, 3.977, 17.451], [-1.515, 2.625, 17.57], [-4.792, -0.15, 17.563], [-3.946, 2.168, 18.524], [-0.724, 4.963, 18.548], [-3.115, -2.068, 18.518], [0.108, 0.736, 18.519], [-3.146, 4.491, 19.515], [-6.367, 1.688, 19.49], [-2.331, 0.276, 19.495], [-5.55, -2.526, 19.471], [-4.764, -0.201, 20.474], [-1.491, 2.619, 20.477], [-5.585, 4.029, 20.471], [-2.316, 6.834, 20.437], [-3.946, 2.152, 21.409], [-0.708, 4.96, 21.513], [-3.13, -2.056, 21.501], [0.104, 0.744, 21.52]]}, "structure_relaxed_in_r2scan": {"lattice_angstrom": [[-1.619, 8.415, 0.0], [-6.478, -5.61, 0.0], [-0.686, -1.595, 38.714]], "species": ["Rh", "Rh", "Rh", "Rh", "In", "In", "In", "In", "Rh", "Rh", "Rh", "Rh", "In", "In", "In", "In", "In", "O", "O", "O", "O", "O", "O", "O", "Zn", "Zn", "Zn", "Zn", "Zn", "Zn", "Zn", "O", "O", "O", "O", "O", "O", "O", "Zn", "Zn", "Zn", "Zn", "Zn", "Zn", "Zn", "O", "O", "O", "O", "O", "O", "O", "Zn", "Zn", "Zn", "Zn", "Zn", "Zn", "Zn", "O", "O", "O", "O", "O", "O", "O", "Zn", "Zn", "Zn", "Zn", "Zn", "Zn", "Zn", "O", "O", "O", "O", "O", "O", "O", "Zn", "Zn", "Zn", "Zn", "Zn", "Zn", "Zn", "O", "O", "O", "O", "O", "O", "O", "Zn", "Zn", "Zn", "Zn", "Zn", "Zn", "Zn", "O", "O", "O", "O", "O", "O", "O", "Zn", "Zn", "Zn", "Zn", "Zn", "Zn", "Zn", "Zn", "Zn", "Zn", "O", "O", "O", "O", "O", "Zn", "Zn", "O", "Zn", "O", "Zn", "Zn", "Zn", "O", "Zn", "O", "O", "Zn", "O", "Zn", "O", "O", "Zn", "O", "Zn", "In", "In", "In", "In", "In", "Rh", "Rh", "Rh", "Rh", "In", "In", "In", "In", "Rh", "Rh", "Rh", "Rh", "In", "In", "In", "In", "Rh", "Rh", "Rh", "Rh", "In", "In", "In", "In", "Rh", "Rh", "Rh", "Rh", "In", "In", "In", "In"], "cartesian_positions_angstrom": [[-5.637, 3.297, -16.308], [-2.46, 6.044, -16.323], [-1.672, 1.914, -16.318], [-4.873, -0.924, -16.318], [-8.119, 2.82, -15.47], [-3.308, -2.716, -15.102], [-7.204, -1.369, -15.089], [-4.098, 1.321, -15.098], [-3.252, 3.748, -14.52], [-2.328, -0.411, -14.179], [-6.597, 1.044, -14.202], [-5.7, -3.383, -14.187], [-4.836, -1.001, -12.523], [-5.274, 3.196, -12.962], [-1.78, 2.248, -12.965], [-2.694, 5.788, -12.97], [-8.107, 2.82, -12.645], [-4.918, 2.867, -10.809], [-1.649, 2.723, -10.808], [-3.155, 5.629, -10.808], [-3.393, -0.055, -10.733], [-6.354, -0.111, -10.744], [-4.822, -2.644, -10.729], [-8.096, 2.808, -10.523], [-3.32, 1.829, -10.196], [-1.547, 4.627, -10.202], [-4.847, 4.76, -10.194], [-1.738, -0.911, -10.14], [-6.441, 1.749, -10.146], [-4.862, -0.925, -9.753], [-6.399, -3.644, -10.14], [-3.246, 1.87, -8.192], [-4.854, 4.68, -8.191], [-1.616, 4.668, -8.195], [-1.646, -0.936, -8.147], [-6.463, 1.845, -8.152], [-6.465, -3.714, -8.148], [-4.859, -0.934, -7.858], [-4.838, -2.864, -7.451], [-6.541, 0.013, -7.45], [-3.196, 0.046, -7.45], [-8.096, 2.805, -7.59], [-3.233, 5.602, -7.551], [-1.628, 2.805, -7.551], [-4.856, 2.811, -7.551], [-4.857, -2.826, -5.483], [-6.496, 0.01, -5.483], [-3.221, 0.011, -5.482], [-4.856, 2.808, -5.559], [0.0, 0.0, -5.579], [-1.624, 2.806, -5.56], [-3.237, 5.605, -5.559], [-6.496, -3.754, -4.915], [-1.633, 4.664, -4.905], [-4.858, -0.935, -4.919], [-6.481, 1.892, -4.914], [-1.598, -0.944, -4.915], [-3.241, 1.886, -4.905], [-4.843, 4.669, -4.905], [-6.478, -3.74, -2.929], [-1.619, 4.675, -2.929], [-4.858, -0.935, -2.929], [-6.478, 1.87, -2.929], [-1.619, -0.935, -2.929], [-3.239, 1.87, -2.929], [-4.858, 4.675, -2.929], [-4.858, -2.805, -2.296], [-6.478, 0.0, -2.296], [-3.239, 0.0, -2.296], [-4.858, 2.805, -2.296], [0.0, 0.0, -2.296], [-1.619, 2.805, -2.296], [-3.239, 5.61, -2.296], [-4.858, -2.805, -0.316], [-6.478, 0.0, -0.316], [-3.239, 0.0, -0.316], [-4.858, 2.805, -0.316], [0.0, 0.0, -0.316], [-1.619, 2.805, -0.316], [-3.239, 5.61, -0.316], [-6.478, -3.74, 0.316], [-1.619, 4.675, 0.316], [-4.858, -0.935, 0.316], [-6.478, 1.87, 0.316], [-1.619, -0.935, 0.316], [-3.239, 1.87, 0.316], [-4.858, 4.675, 0.316], [-6.478, -3.74, 2.296], [-1.619, 4.675, 2.296], [-4.858, -0.935, 2.296], [-6.478, 1.87, 2.296], [-1.619, -0.935, 2.296], [-3.239, 1.87, 2.296], [-4.858, 4.675, 2.296], [-4.858, -2.805, 2.929], [-6.478, 0.0, 2.929], [-3.239, 0.0, 2.929], [-4.858, 2.805, 2.929], [0.0, 0.0, 2.929], [-1.619, 2.805, 2.929], [-3.239, 5.61, 2.929], [-4.842, -2.797, 4.909], [-6.458, 0.006, 4.903], [-3.237, -0.015, 4.908], [-4.872, 2.814, 4.901], [-0.002, -0.021, 4.916], [-1.621, 2.806, 4.904], [-3.252, 5.618, 4.905], [-6.463, -3.746, 5.484], [-1.617, 4.697, 5.482], [-4.857, -0.934, 5.558], [-6.468, 1.865, 5.556], [-1.627, -0.94, 5.563], [-3.257, 1.862, 5.488], [-4.853, 4.67, 5.553], [-3.254, 0.032, 8.159], [-6.512, -0.016, 8.174], [-8.077, 2.823, 8.085], [-3.269, 1.851, 7.452], [-4.842, 4.652, 7.539], [-6.447, -3.736, 7.457], [-1.634, -0.939, 7.56], [-1.624, 4.715, 7.446], [-3.221, 5.58, 8.169], [-1.632, 2.816, 7.952], [-6.455, 1.858, 7.54], [-4.843, -2.813, 8.122], [-4.867, -0.929, 7.547], [-4.829, 2.783, 8.195], [-1.604, -0.929, 10.547], [-6.464, 1.841, 10.78], [-3.225, 5.596, 10.173], [-6.59, -3.569, 10.682], [-1.675, 2.842, 9.867], [-4.826, -2.8, 10.12], [-4.885, -0.908, 10.717], [-4.811, 2.772, 10.187], [-1.638, 4.521, 10.956], [0.018, 0.044, 10.073], [-6.551, -0.044, 10.168], [-4.862, 4.644, 10.784], [-3.258, 0.038, 10.178], [-3.109, 1.954, 10.945], [0.207, 0.482, 12.818], [-2.595, 0.198, 13.417], [-6.057, 1.417, 13.449], [-5.303, -2.337, 13.32], [-3.312, 4.594, 13.316], [-1.46, 2.663, 12.918], [-5.677, 3.98, 14.634], [-2.288, 6.911, 14.64], [-4.764, -0.238, 14.88], [-3.683, 2.231, 15.307], [-0.859, 4.648, 15.165], [-3.082, -2.114, 15.56], [-0.036, 0.898, 15.648], [-6.346, 1.664, 16.387], [-3.112, 4.475, 16.627], [-5.562, -2.471, 16.649], [-2.376, 0.274, 16.687], [-2.267, 6.814, 17.454], [-5.566, 3.984, 17.462], [-1.519, 2.635, 17.568], [-4.804, -0.144, 17.583], [-3.948, 2.171, 18.56], [-0.722, 4.965, 18.592], [-3.117, -2.062, 18.559], [0.11, 0.74, 18.525], [-3.146, 4.497, 19.521], [-6.372, 1.696, 19.499], [-2.324, 0.282, 19.509], [-5.551, -2.527, 19.489], [-4.762, -0.191, 20.481], [-1.49, 2.624, 20.496], [-5.58, 4.031, 20.479], [-2.315, 6.838, 20.448], [-3.943, 2.155, 21.428], [-0.699, 4.962, 21.516], [-3.136, -2.053, 21.507], [0.107, 0.755, 21.524]]}}], "notes_on_the_results": {"notes": ["at electron barriers under 0.37 eV the Fermi level is inside r²SCAN's own conduction band, whose electrons may hold the barrier up", "the search could add or remove atoms at the chemical potentials given, as if from a reservoir, and the interface energy includes what that gained; had the two crystals been their only source, with pure elements left over, the same cells would give 1.74 J/m², or less if those elements reacted in turn"]}, "run_times": ["structure search with the learned potential PET-MAD (180 atoms): 1,047 s on 16 vCPUs (AMD EPYC).", "r²SCAN relaxation in our DFT code (180 atoms): 188 s on 16 vCPUs (AMD EPYC).", "r²SCAN single point in our DFT code (180 atoms): 1,034 s on 16 vCPUs (AMD EPYC)."]}